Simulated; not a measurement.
{"film": "amorphous InGaZnO₄ (cooled at 270 K/ps)", "defect": "one H in an oxygen vacancy", "method": "Plane-wave PAW DFT in VASP 6.6.1, with the potentials In_d, Ga_d_GW, Zn, O and H, at 450 eV, in a periodic amorphous cell of about 72 metal atoms, made self-consistent at the one k-point (¼, ¼, ¼). Each run begins with a rough one in PBEsol, which in a charged cell gives a BRMIX warning, as it starts from neutral atoms. Every run is a single point at a structure that r²SCAN relaxed in our DFT code, in a cell that a learned potential had quenched. A defect's structure is a minimum from a search about one site. It needn't be the lowest there, nor its charge the stable one. The cell has one defect for about 100 O, and a uniform background cancels any charge. Its O are matched to the perfect film's by the least movement, which also names any vacant site, and a distance from the defect is from the nearest of that site and its H. r²SCAN and LAK are meta-GGAs, and HSE06 is a screened hybrid. A shift is a core electron's binding energy, as XPS sees it, less its element's mean in the perfect cell. An initial-state shift has no hole, and is that of the depth of r²SCAN's 1s level, for the metals too. A shift with the hole comes from the cost in total energy of taking an electron from one atom's O 1s, In 3d, Ga 2p or Zn 2p shell and out of the cell, while the valence electrons relax, without spin, and the atoms and the other core electrons are held. That cost less the 1s level's depth is set against its mean over eight O, or two atoms of that metal, drawn at random from the perfect cell, and the difference is added to the initial-state shift. A defect's cell is aligned with the perfect one on the levels of the half of the atoms that lie furthest from the defect. The atoms described are any hydroxyl's O, the nearest metal to any H on metal and, where electrons are trapped, the nearby metal or pair of metals whose spheres gain most s electrons in r²SCAN. Beside an H, those must also match the metals that hold the electrons in our DFT code. If that leaves no O or no metal, the most changed one is added, which is that within 4 Å whose 1s level the defect moves most, up or down. In, Ga and Zn count as bonded to O within 2.65, 2.35 and 2.5 Å, and to H within 2.45, 2.2 and 2.25, and H to O within 1.3.", "film's_making": "The film is modelled by 8 cubic, periodic and stoichiometric cells of 168 atoms, with no surface and no hydrogen of their own. A learned potential cooled each from a melt, at 270 K/ps from 1,900 to 700 K, at no pressure. r²SCAN relaxed the cells to zero pressure, though a cube keeps a shear stress of about 1 GPa, and aged them: it put a vacancy (neutral, and +2) or a proton at each O, or a hydride beside each metal atom, relaxed, undid that and relaxed again, and kept any form that was over 0.04 eV lower with no O–O or metal–metal bond. A wider search can still find lower ones. A sputtered or ALD film isn't made so, and its structure may differ.", "known_errors": "An initial-state shift can have the wrong sign beside a defect: in our first 450 or so defects, r²SCAN's hole added 0.4 to 1.0 eV at a hydroxyl, and took 0.3 to 1.0 eV from a metal with trapped electrons, 0.2 ± 0.1 from a hydride's metal and 0.1 ± 0.2 from an O beside a vacancy. Beside a charged defect that was alone, with no free carriers, the shifts would be roughly 0.2 eV higher for each positive charge and lower for each negative one, which can be 100% of them, and that isn't added. The few drawn atoms leave the zero of the shifts with a hole unsure by about 0.04 eV, or 8% of a shift of 0.5 eV. In five defects' cells, a cutoff of 600 eV or four k-points moved r²SCAN's shifts by at most 0.01 eV, or 2% of their mean size. Between gases, such shifts were within about 5% of those of PySCF with all electrons, though each metal had only two or three gases. No larger cell was tried, and no second code has repeated a film.", "lab_check": "Against hydroxyls' measured O 1s shifts in eight crystalline hydroxides and oxyhydroxides, r²SCAN's were 14% (0.16 eV) off on average, mostly too small, which passes our bar of 25%. LAK's and HSE06's were 12% off. In amorphous InGaZnO₄, ZnGa₂O₄ and ZnAl₂O₄, seven separations of O 1s from a metal's line, less the same in that metal's own oxide, were 92% (0.23 eV) off in r²SCAN, which misses that bar, though the sources themselves scatter by 0.1 to 0.3 eV. The shifts of metal–metal bonds in GaSe and InSe had the right sign and were 33% too small, but are too few for a test. No shift at a vacancy or a hydride was checked.", "series": "XPS shifts: single H atoms in oxygen vacancies in amorphous InGaZnO₄ (cooled at 270 K/ps)", "cell": {"name": "cell 2, site 133, from a later search", "atoms_with_no_defect": "In24 Ga24 Zn24 O96", "side_Å": 13.05, "film's_density_g/cm³": 5.75}, "charge": "−1", "hydrogen_is": "H on metal", "metals_about_the_vacant_site_in_the_perfect_film": "InGaZn2", "atoms_within_4_Å_of_the_defect_or_described_below,_by_their_numbers_in_this_cell,_xyz_in_Å": "the vacant site: 0.38 0.75 -1.36; H 167: 0.00 0.00 0.00; Ga 46: -0.57 0.12 -2.62; Zn 51: -0.37 1.59 0.48; Zn 56: 1.21 -0.90 -0.85; In 1: 1.03 2.38 -2.53; Zn 61: 0.79 -0.56 1.99; O 114: 0.37 3.15 -0.52; O 81: 1.11 1.44 1.85; O 127: -0.37 -1.73 -1.93; O 165: 2.10 -1.47 0.82; O 142: 2.57 -0.72 -2.12; O 77: -2.25 1.58 0.82; O 115: -1.09 -0.61 2.59; O 85: -2.29 0.77 -2.67; Zn 60: -2.62 -0.42 1.41; O 90: -2.27 -2.04 0.45; O 118: -0.02 -0.77 -4.25; Zn 57: 3.73 0.77 -1.72; O 98: 2.84 1.71 -3.46; In 15: 2.16 -0.27 -4.11; O 140: -0.37 2.68 -4.25; In 23: 2.17 3.14 0.86; O 73: 3.67 2.33 -0.50; Zn 64: 2.04 -3.27 0.27; In 22: -3.41 1.64 -1.03; Zn 50: -1.27 -3.33 1.60; In 2: -1.45 -3.52 -1.12; O 97: 0.14 -3.96 0.34; O 156: -2.44 3.42 -2.20", "about_this_form": ["Its H is bonded as at charge +1, and metals nearby trap the two further electrons. Except in Ga-rich films with no In, such forms nearly always lie over their site's form at +1 in HSE06, even with the Fermi level at the conduction edge."], "atoms": [{"line": "O 1s of atom 165", "is": "the most changed O within 4 Å", "neighbours_(and_how_many_O_each_metal_has)": "Zn at 1.88 Å (4 O), Zn at 1.97 Å (3 O), Zn at 1.98 Å (4 O), Zn at 2.05 Å (4 O)", "from_the_defect_Å": 2.69, "in_the_perfect_film": "Zn at 1.91 Å (4 O), Zn at 1.92 Å (4 O), Zn at 1.97 Å (4 O), Zn at 2.08 Å (4 O)", "moved_from_there_Å": 0.12, "initial-state_shift_in_r²SCAN_eV": 0.06, "of_which_the_change_from_the_perfect_film_eV": -0.39, "shift_with_the_hole_eV": {"r²SCAN": -0.08, "LAK": -0.15, "HSE06": -0.13}}, {"line": "Zn 2p of atom 51", "is": "the nearest metal to an H on metal", "neighbours": "O at 1.91, 1.99 and 2.03 Å; H at 1.70 Å; nearest metal Zn at 2.87 Å", "from_the_defect_Å": 1.7, "in_the_perfect_film": "O at 1.90, 1.98, 2.02 and 2.05 Å; nearest metal In at 2.98 Å", "moved_from_there_Å": 0.25, "initial-state_shift_in_r²SCAN_eV": 0.66, "of_which_the_change_from_the_perfect_film_eV": 0.32, "shift_with_the_hole_eV": {"r²SCAN": 0.24, "LAK": 0.25, "HSE06": 0.22}}, {"line": "In 3d of atom 1", "is": "a metal with a share of the trapped electrons", "neighbours": "O at 2.14, 2.24, 2.25 and 2.29 Å; nearest metal Ga at 2.77 Å", "from_the_defect_Å": 2.11, "in_the_perfect_film": "O at 2.09, 2.15, 2.18, 2.24, 2.26 and 2.59 Å; nearest metal Zn at 2.99 Å", "moved_from_there_Å": 0.33, "s_electrons_gained_in_r²SCAN": 0.11, "initial-state_shift_in_r²SCAN_eV": 0.46, "of_which_the_change_from_the_perfect_film_eV": 0.25, "shift_with_the_hole_eV": {"r²SCAN": -0.09, "LAK": -0.04, "HSE06": -0.14}}, {"line": "Ga 2p of atom 46", "is": "a metal with a share of the trapped electrons", "neighbours": "O at 1.84, 1.93 and 1.98 Å; nearest metal Zn at 2.71 Å", "from_the_defect_Å": 1.69, "in_the_perfect_film": "O at 1.79, 1.87, 1.89 and 1.89 Å; nearest metal Zn at 2.79 Å", "moved_from_there_Å": 0.39, "s_electrons_gained_in_r²SCAN": 0.09, "initial-state_shift_in_r²SCAN_eV": 0.22, "of_which_the_change_from_the_perfect_film_eV": -0.11, "shift_with_the_hole_eV": {"r²SCAN": -0.53, "LAK": -0.53, "HSE06": -0.57}}], "other_atoms_within_4_Å": {"columns": "the atom (and its neighbours), its distance from the defect in Å, its initial-state shift in r²SCAN, and the change in that from the perfect film, in eV", "rows": ["Zn 56 (3 O and 1 H, was 4 O) 1.73 0.56 0.34", "Zn 61 (4 O and 1 H, was 4 O) 2.21 -0.38 -0.17", "O 114 (In3Zn) 2.54 0.42 0.20", "O 81 (InGaZn2) 2.60 0.18 -0.16", "O 127 (InGa2Zn) 2.62 0.12 -0.21", "O 142 (InZn2) 2.75 -0.59 -0.13", "O 77 (InGaZn2) 2.87 0.22 -0.14", "O 115 (GaZn2) 2.88 -0.46 -0.21", "O 85 (InGaZn) 2.97 -0.02 -0.25", "Zn 60 (4 O) 3.00 -0.34 -0.06", "O 90 (InGaZn2) 3.09 0.05 0.02", "O 118 (In2Ga2) 3.29 0.28 -0.27", "Zn 57 (5 O) 3.38 -0.46 -0.11", "O 98 (In2Zn2) 3.38 -0.51 -0.05", "In 15 (5 O, was 6 O) 3.43 -0.06 -0.01", "O 140 (In3Ga, was In2Ga) 3.56 -0.03 0.00", "In 23 (6 O) 3.73 0.05 0.19", "O 73 (InGaZn2, was In2Zn2) 3.76 -0.05 0.23", "Zn 64 (4 O) 3.86 -0.18 -0.11", "In 22 (6 O) 3.90 0.13 0.00", "Zn 50 (4 O) 3.91 0.55 0.05", "In 2 (6 O) 3.97 0.01 -0.01", "O 97 (InGaZn2) 3.97 0.11 0.01", "O 156 (In2GaZn) 3.98 0.09 0.04"]}, "initial-state_shifts_in_r²SCAN_of_the_cell's_95_O": {"mean_change_from_the_perfect_film_of_the_15_within_4_Å_eV": -0.09, "greatest_eV": {"here": 0.85, "at_the_same_sites_in_the_perfect_film": 0.89}, "number_over_+0.8_eV": {"here": 3, "at_the_same_sites_in_the_perfect_film": 3}}, "rough_addition_to_the_shifts_beside_the_defect_if_it_were_alone,_with_no_background_or_free_carriers,_as_a_point_charge_in_the_film's_calculated_static_permittivity_eV": -0.21, "mean_seconds_for_one_hole_on_16_vCPUs,_with_the_last_two_starting_from_r²SCAN's_orbitals": {"the start in PBEsol": 258, "r²SCAN": 428, "LAK": 482, "HSE06": 2584}, "run_times": ["r²SCAN ground state, with core levels and field gradients, in VASP, 2 runs (168 atoms): 600 to 799 s each on 16 vCPUs (AMD EPYC, Intel Xeon).", "single points with a core hole in r²SCAN, then LAK, then HSE06, in VASP, 4 runs (168 atoms): 3,621 to 3,957 s each on 16 vCPUs (AMD EPYC, Intel Xeon).", "LAK ground state, with core levels and field gradients, in VASP (168 atoms): 788 s on 16 vCPUs (Intel Xeon).", "HSE06 ground state, with core levels and field gradients, in VASP (168 atoms): 3,287 s on 16 vCPUs (AMD EPYC)."]}